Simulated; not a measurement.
{"formula": "IrP3", "space_group": "Im-3", "property": "core-level shift in X-ray photoemission", "of": {"line": "P 2p", "reference": "CoP, in space group 62"}, "method": {"name": "r²SCAN without spin–orbit coupling, with a core electron taken out of one atom in a supercell of 64 atoms, and the valence electrons relaxed (ΔSCF). Our own script subtracts the reference crystal's result", "program": "VASP 6.6.1, with our DFT code and pydefect 0.10.1 for a charged supercell's images", "known_error": "In our tests on 31 lines of mostly covalent crystals with a gap and no oxygen or halogen, it missed the measured shifts by 0.3 eV on average, usually too high, and by about 0.9 in diamond, AlN and ZnS, while in ionic oxides most shifts were about 1 eV too high."}, "notes": ["The hole leaves the supercell charged. The screening part includes a correction of +0.16 eV for its periodic images, with the electrons' permittivity of 12.8 that our DFT code gives in r²SCAN.", "Counted from the valence band's top, as the known error's measurements of such crystals are too, a shift tells as much of that top as of the atom's charge. Counted from the Fermi level, as most spectra are, the line would lie higher by up to that top's real distance from the conduction band. The top is r²SCAN's, whose error differs between kinds of state, so a small shift between two crystals with unlike tops may be the functional's.", "A positive shift is a higher binding energy than the reference's. The initial-state part is from the level's depth in the ground state, and the screening part is positive where the hole is screened less well than in the reference. Satellites, vibrations and surfaces are left out.", "The level's depth is from the crystal's own cell, and the screening part from two runs of the supercell with the same settings, with the hole and without. There the hole's atom is a species of its own, and the others may have softer PAW files.", "The reference was calculated at its measured structure."], "caution": "The crystal's structure or ground state is in some doubt; see the notes after the results.", "structure": {"cell": {"a": 8.043}, "sites": [["Ir", "8c", 0.25, 0.25, 0.25], ["P", "24g", 0, 0.1392, 0.3542]], "relaxed_in": "r²SCAN", "starting_structure": "a calculated one from the Materials Project"}, "values": {"binding_energy_from_the_valence_band_top_eV": 130.1, "binding_energy_shift_eV": 0.6, "initial_state_part_eV": 0.21, "screening_part_eV": 0.39, "counted_from": "the valence band's top", "reference_counted_from": "the Fermi level"}, "ground_state": {"method": "r²SCAN", "program": "our DFT code", "energy_above_hull_meV_per_atom": 0, "magnetic_order": "none"}, "notes_on_the_results": {"notes": ["The remaining notes are on the crystal's structure and ground state.", "In r²SCAN, a gap as narrow as this crystal's is often half the real one, or less."]}, "run_times": {"this_property": ["Our DFT code, r²SCAN DFPT permittivity and Born charges with their ground state (16 atoms, 5×5×5 k-mesh, 7×7×7 k-mesh for the density and further k-points of its own for the field's response): 41 s on 16 vCPUs (AMD EPYC).", "pydefect, image-charge correction: 1 s on 4 vCPUs (Intel Xeon).", "Its runs, timed or not, include those on its reference."]}}